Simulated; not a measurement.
{"formula": "LaMnCoGe2", "space_group": "I-4m2", "property": "orbital make-up of the electronic states", "method": {"name": "r²SCAN, with Löwdin's projections of the states", "program": "our DFT code", "known_error": "In our tests on 61 crystals, our DFT code and VASP agreed within 0.05 eV on a centre and 1 point on a share nine times in ten, but another choice of orbitals often changes a share by 10 to 60% of itself, and typically moves a centre by 0.1 eV, or by 0.3 for an early metal's d and 0.7 for a metal's p."}, "notes": ["Our DFT code projects the states on free atoms' orbitals, made orthogonal by Löwdin's method, and our own script averages over energy, so counts and shares are approximate.", "A shell's centre is the mean energy of the middle 80% of its filled states, over all its element's atoms, and its marks are the means around their 10% and 90% points. Its count includes its share of the bonds, so a formally empty shell has one too.", "Energies are from the Fermi level, and states are counted down to −12 eV, or −17 for La 5d, Ge 4s and Ge 4p. A shell may have gaps between its marks, so its centre is a mean and needn't be a level. Weight in a distant band can pull a mark far out, and the centre too.", "Densities of states are of both spins, and are converged to about 5%, except beside narrow peaks and in dips. Those at the Fermi level are averaged over about 0.1 eV, so beside a steep edge they take in its tail.", "The rest of the states lies in shells that aren't named, such as most elements' outer s, or in no orbital, as between the atoms. Most metals' empty p shells aren't projected on, so their neighbours' counts and shares take in part of that weight.", "The d shell of La is wide enough to take in part of the neighbours' states, so its weight in the filled states and at the Fermi level can be too high.", "The f shell of La is empty in the free atom, so its count is mixed in from other states, and its weight in the filled states and at the Fermi level depends much on the projection.", "The remaining notes are on the crystal's structure and ground state.", "r²SCAN puts the magnetic metals Cr, Fe and Co too low in energy beside many of their compounds, so one that has been made can seem unstable, most of all where that element is among its competing phases.", "r²SCAN can give a metal moments that are too large, or that the real one lacks, and can choose the wrong order."], "values": {"filled_shells": {"La 5d": {"electrons_per_atom": 2.3, "centre_eV": -2.57, "lower_mark_eV": -8.1, "upper_mark_eV": -0.3}, "La 4f": {"electrons_per_atom": 0.2, "centre_eV": -1.76, "lower_mark_eV": -5.2, "upper_mark_eV": -0.3}, "Mn 3d": {"electrons_per_atom": 5.6, "centre_eV": -3.11, "lower_mark_eV": -4.4, "upper_mark_eV": -1.2}, "Co 3d": {"electrons_per_atom": 7.8, "centre_eV": -2.06, "lower_mark_eV": -3.6, "upper_mark_eV": -0.7}, "Ge 4s": {"electrons_per_atom": 1.4, "centre_eV": -9.0, "lower_mark_eV": -10.2, "upper_mark_eV": -5.1}, "Ge 4p": {"electrons_per_atom": 3.2, "centre_eV": -2.98, "lower_mark_eV": -5.7, "upper_mark_eV": -1.0}}, "states_at_the_fermi_level_per_eV_per_atom": 0.17, "mean_states_per_eV_per_atom_in_ranges_from_the_fermi_level": {"−1.5 to 0 eV": 0.8, "−0.3 to 0 eV": 0.45, "0 to 0.3 eV": 0.14, "0 to 1.5 eV": 0.66}, "shares_at_the_fermi_level_percent": {"La 5d": 38, "Co 3d": 21, "Mn 3d": 17, "Ge 4p": 15, "La 4f": 3, "Ge 4s": 1, "the rest": 6}, "states_at_the_fermi_level_per_eV_per_atom_of_its_element": {"La 5d": 0.31, "La 4f": 0.021, "Mn 3d": 0.14, "Co 3d": 0.18, "Ge 4s": 0.003, "Ge 4p": 0.061}}, "structure": {"cell": {"a": 4.168, "c": 10.612}, "sites": [["La", "2a", 0, 0, 0], ["Mn", "2c", 0, 0.5, 0.25], ["Co", "2d", 0, 0.5, 0.75], ["Ge", "4e", 0, 0, 0.3745]], "relaxed_in": "r²SCAN", "starting_structure": "a calculated one from the Open Quantum Materials Database"}, "ground_state": {"method": "r²SCAN", "program": "our DFT code", "energy_above_hull_meV_per_atom": 15, "magnetic_order": "antiferromagnetic"}, "notes_on_the_results": {"notes": ["Within 1.5 eV of the Fermi level the density of states, per eV and atom and averaged over about 0.1 eV, is highest (1.28) at −0.95 eV. Within 1.5 eV of the Fermi level it is lowest (0.11) at +0.10 eV."]}, "run_times": {"this_property": ["Our DFT code, r²SCAN single point with density of states (10 atoms, 324 k-points, 1,792-point k-mesh for the density of states, spin-polarised): 50 s on 16 vCPUs (AMD EPYC)."]}}